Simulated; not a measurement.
{"formula": "Pb3AlF9·H2O", "space_group": "P-1", "property": "dielectric response", "method": {"name": "r²SCAN perturbation theory, at 0 K", "program": "dft", "known_error": "In our tests of r²SCAN on salts of Pb or Bi, without spin–orbit coupling, the static permittivity was typically 17% from the measured one and up to 68% (12 crystals), and no electronic permittivity under 10 was compared with a measurement, but no tested crystal was molecular or hydrogen-bonded."}, "notes": ["Harmonic stretches of bonds to H lie several per cent above the real ones.", "Any group that turns in the real crystal, and would add to the static permittivity, is held here in one orientation.", "The indices and the reflectance, at normal incidence, hold well below the gap and above the vibrations, and the polarisability is by Clausius and Mossotti's relation. A single permittivity is a mean over directions, and the single index and the reflectance follow from the mean electronic permittivity. The principal indices are listed lowest first, and the birefringence is their spread.", "Tensors have x along a and y in the plane of a and b, and a Born tensor is that of the atom at its site's listed position, with a row for each direction of the field. An element's sites are numbered in the structure's order.", "The listed frequencies are harmonic, at Γ and transverse, with each degenerate set given once. Stability away from Γ wasn't calculated.", "The remaining notes are on the crystal's structure and ground state.", "The gap of a halide in r²SCAN is typically 25 to 35% too narrow, by our tests.", "With spin–orbit coupling a gap in r²SCAN is usually too narrow, so it needn't be nearer the real one than the gap without."], "values": {"static_permittivity": 26.2, "electronic_permittivity": 2.91, "ionic_permittivity": 23.3, "refractive_index": 1.71, "principal_refractive_indices": [1.696, 1.704, 1.717], "birefringence": 0.021, "reflectance_below_the_gap": 0.068, "electronic_polarisability_Å3_per_formula_unit": 19.2, "static_permittivity_tensor": [[27.1, -7.3, -0.1], [-7.3, 29.5, -4.6], [-0.1, -4.6, 22.1]], "electronic_permittivity_tensor": [[2.91, -0.02, 0], [-0.02, 2.93, -0.02], [0, -0.02, 2.89]], "born_charges_e": [{"site": "Pb1", "mean": 3.21, "tensor": [[2.82, -0.1, 0.04], [-0.07, 3.11, -0.29], [0.15, -0.18, 3.71]]}, {"site": "Pb2", "mean": 3.14, "tensor": [[3.23, -0.19, 0.11], [-0.17, 3.4, -0.07], [0.07, -0.14, 2.79]]}, {"site": "Pb3", "mean": 3.15, "tensor": [[3.34, 0.05, -0.16], [-0.02, 3.23, 0.04], [-0.18, 0.07, 2.87]]}, {"site": "Al", "mean": 3.21, "tensor": [[3.24, -0.1, 0.04], [0.08, 3.21, 0.12], [-0.01, 0.04, 3.19]]}, {"site": "O", "mean": -1.26, "tensor": [[-1.23, 0.03, -0.14], [0.08, -1.22, 0.17], [-0.3, 0.2, -1.34]]}, {"site": "H1", "mean": 0.61, "tensor": [[0.44, -0.17, -0.21], [-0.27, 0.64, 0.34], [-0.29, 0.27, 0.75]]}, {"site": "H2", "mean": 0.58, "tensor": [[1.03, 0.06, -0.02], [0.1, 0.36, -0.05], [0.04, -0.03, 0.34]]}, {"site": "F1", "mean": -1.55, "tensor": [[-1.47, -0.11, -0.06], [-0.18, -1.7, 0.02], [-0.04, 0, -1.47]]}, {"site": "F2", "mean": -1.32, "tensor": [[-1.27, -0.33, 0.15], [-0.37, -1.5, -0.02], [0.19, 0.03, -1.18]]}, {"site": "F3", "mean": -1.35, "tensor": [[-1.37, 0.42, 0.31], [0.4, -1.47, 0.1], [0.32, 0.09, -1.21]]}, {"site": "F4", "mean": -1.54, "tensor": [[-1.51, 0.21, 0.23], [0.24, -1.49, 0.39], [0.31, 0.41, -1.61]]}, {"site": "F5", "mean": -1.37, "tensor": [[-1.54, 0.08, -0.2], [0.01, -1.38, -0.18], [-0.17, -0.17, -1.19]]}, {"site": "F6", "mean": -1.29, "tensor": [[-1.25, 0.03, 0.13], [-0.03, -0.78, -0.22], [0.11, -0.18, -1.82]]}, {"site": "F7", "mean": -1.37, "tensor": [[-1.43, -0.28, 0.03], [-0.22, -1.4, -0.32], [0.06, -0.32, -1.29]]}, {"site": "F8", "mean": -1.31, "tensor": [[-1.39, 0.49, -0.23], [0.43, -1.42, 0.04], [-0.19, -0.02, -1.11]]}, {"site": "F9", "mean": -1.54, "tensor": [[-1.64, -0.07, -0.03], [-0.01, -1.59, -0.06], [-0.07, -0.07, -1.4]]}], "infrared_active_frequencies_cm-1": [39, 44, 56, 66, 67, 71, 84, 90, 106, 109, 113, 127, 137, 159, 164, 178, 190, 191, 200, 203, 209, 219, 234, 247, 265, 295, 306, 321, 328, 342, 370, 377, 385, 389, 412, 534, 544, 560, 586, 642, 711, 768, 1656, 3438, 3494], "permittivity_that_each_adds": [5.48, 1.65, 0.0, 1.36, 0.11, 2.41, 1.12, 2.31, 1.68, 3.29, 0.69, 0.45, 0.27, 0.71, 0.08, 0.35, 0.05, 0.08, 0.04, 0.04, 0.06, 0.05, 0.06, 0.08, 0.01, 0.05, 0.05, 0.02, 0.15, 0.01, 0.02, 0.03, 0.01, 0.04, 0.01, 0.02, 0.17, 0.16, 0.13, 0.02, 0.01, 0.03, 0.0, 0.01, 0.01], "other_optical_frequencies_cm-1": [39, 43, 52, 57, 63, 64, 68, 73, 78, 104, 106, 110, 116, 117, 149, 158, 167, 173, 182, 194, 202, 209, 210, 232, 239, 240, 266, 273, 279, 292, 303, 323, 336, 371, 375, 384, 394, 400, 538, 543, 560, 607, 639, 706, 814, 1656, 3429, 3499], "highest_polar_longitudinal_frequency_cm-1": 3510}, "measured": ["Measured: refractive index 1.678 (aravaipaite, single crystal, at 589 nm, least principal value).", "Measured: refractive index 1.69 (aravaipaite, single crystal, at 589 nm, middle principal value).", "Measured: refractive index 1.694 (aravaipaite, single crystal, at 589 nm, greatest principal value)."], "structure": {"cell": {"a": 5.645, "b": 5.87, "c": 12.663, "alpha": 99.12, "beta": 93.82, "gamma": 90.72}, "sites": [["Pb", "2i", 0.1884, 0.3775, 0.1343], ["Pb", "2i", 0.2301, 0.989, 0.3834], ["Pb", "2i", 0.2533, 0.5557, 0.6192], ["Al", "2i", 0.3011, 0.1218, 0.8074], ["O", "2i", 0.1605, 0.7207, 0.0174], ["H", "2i", 0.1, 0.8395, 0.0717], ["H", "2i", 0.3287, 0.7603, 0.0144], ["F", "2i", -0.0036, 0.2595, 0.51], ["F", "2i", 0.0256, 0.9842, 0.8336], ["F", "2i", 0.1292, 0.3775, 0.7919], ["F", "2i", 0.1617, 0.369, 0.3278], ["F", "2i", 0.231, 0.0185, 0.664], ["F", "2i", 0.3687, 0.2184, 0.9474], ["F", "2i", 0.4422, 0.7234, 0.2283], ["F", "2i", 0.4654, 0.8616, 0.8076], ["F", "2i", 0.4956, 0.2506, 0.5033]], "relaxed_in": "r²SCAN", "starting_structure": "a measured one from the Crystallography Open Database"}, "ground_state": {"method": "r²SCAN", "program": "dft", "energy_above_hull_meV_per_atom": 0, "magnetic_order": "none"}, "notes_on_the_results": {"notes": ["Of the 23.3 that the ions add to the mean permittivity, 5.48 comes from the vibration at 39 cm⁻¹ (kinetic energy 82% Pb and 14% F), 3.29 from that at 109 cm⁻¹ (54% F and 42% Pb) and 2.41 from that at 71 cm⁻¹ (60% F and 31% Pb). The polar vibrations' mean frequency, weighted by what each adds and taken over inverse squares, is 61 cm⁻¹.", "The lowest optical vibration's kinetic energy is 82% Pb and 14% F, and the highest one's 93% H.", "The structure's symmetry forbids piezoelectricity."]}, "run_times": {"this_property": ["r²SCAN DFPT Γ-point phonons, permittivity and Born charges with their ground state (32 atoms, 24 k-points, further k-points of its own for the field's response): 93 s on 16 vCPUs (Intel Xeon)."]}}